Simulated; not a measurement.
{"formula": "K3AgHf3S8", "space_group": "R-3m", "property": "effective masses", "method": {"name": "r²SCAN without spin–orbit coupling or phonons, as the bare bands' conductivity masses, averaged over each edge's carriers at 300 K", "program": "The DFT code and BoltzTraP2 26.3.1"}, "notes": ["A carrier's mass is the harmonic mean over directions.", "The distance to the next band is the least at one k-point, among the states within 0.1 eV of the edge.", "Coordinates of k are in the reciprocal axes of the conventional cell.", "The remaining notes are on the crystal's structure and ground state.", "r²SCAN puts Cu's and Ag's filled d levels too high, so such a compound's gap is typically 0.6 to 1.1 eV too narrow, and can close."], "caution": "Some of these results are doubtful; see the notes after them.", "values": {"electron_mass_mₑ": 0.77, "electron_masses_by_direction_mₑ": {"in the ab plane": 0.59, "along c": 2.1}, "electron_density_of_states_mass_mₑ": 2.8, "effective_density_of_conduction_states_at_300_K_per_cm3": 1.2e+20, "conduction_bottom_at": "Γ", "distance_to_the_next_conduction_band_eV": 0.0, "hole_mass_mₑ": 0.81, "hole_masses_by_direction_mₑ": {"in the ab plane": 0.56, "along c": 5.5}, "hole_density_of_states_mass_mₑ": 2.3, "effective_density_of_valence_states_at_300_K_per_cm3": 8.9e+19, "valence_top_at": "zone-boundary point k = (0, 0.5, 1)", "distance_to_the_next_valence_band_eV": 0.83}, "structure": {"cell": {"a": 7.58, "c": 21.935}, "sites": [["K", "9d", 0.5, 0, 0.5], ["Ag", "3a", 0, 0, 0], ["Hf", "9e", 0.5, 0, 0], ["S", "6c", 0, 0, 0.2676], ["S", "18h", 0.1544, 0.8456, 0.6022]], "relaxed_in": "r²SCAN", "starting_structure": "a calculated one from the Alexandria database"}, "ground_state": {"method": "r²SCAN", "program": "dft", "energy_above_hull_meV_per_atom": 67, "magnetic_order": "none"}, "notes_on_the_results": {"notes": ["Two bands meet at the conduction bottom, to within 5 meV.", "The gap of these bands, 0.39 eV, is well under HSE06's with spin–orbit coupling, 0.98, so their edges may be other states than the real ones, or have other shapes."], "on_the_method": {"known_error": "These bands' gap is far from HSE06's, which our tests don't cover, and a light band's mass can then be off by a factor of two or more."}}, "run_times": {"this_property": ["r²SCAN single point with band energies, 2 runs (15 atoms, 4×4×4 k-mesh): 17 s (bands at 1 k-point) and 35 s (bands at 28 k-points) on 4 vCPUs (Intel Xeon).", "r²SCAN single point with band energies, 5 runs (15 atoms, 4×4×4 k-mesh): from 19 s (bands at 176 k-points) to 41 s (bands at 320 k-points) on 16 vCPUs (Intel Xeon), summing to 2.1 min.", "BoltzTraP2, band interpolation and Boltzmann transport (15 atoms, 4 bands, 612 irreducible k-points): 23 s on 4 vCPUs (AMD EPYC).", "Together these used 39 vCPU-minutes."]}}